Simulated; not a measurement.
{"material": "amorphous SiO₂/largely crystalline HfO₂ with an oxide layer of 50% Ge and 50% Pm", "family": "dipole layers between amorphous silica and largely crystalline hafnia", "design": {"dopant": "Pm", "codopant": "Ge", "share": 50}, "added_cations_1e14_per_cm2": {"Ge": 3.63, "Pm": 3.63}, "method": "Learned potentials made this structure. NEP89 quenched the two films, and PET-MAD relaxed them, and then, with every mass set to 25 u, melted the middle of the stack at 5000 K, held it at 3200 K for 4.5 ps, cooled it to 1400 K in 9 ps and then to 100 K, and relaxed it. r²SCAN in our DFT code at 500 eV (PAW, Γ point, dipole correction) then relaxed it for up to 12 steps, towards 0.12 eV/Å. Atoms tagged 0 stayed where the potentials put them, and those tagged 2 moved as one body. The undoped stacks' and crystalline oxides' values were calculated beforehand in our DFT code, with the same PAW files. A threshold shift is the vacuum step of a blank, which is the same stack with a layer of HfO₂, less this stack's. The learned potential is poor for open 4f shells, so it melted La in place of Pm, and only the DFT relaxation tells the two apart. There Pm is trivalent, with its 4f electrons held in the core, so their levels are left out of the gap.", "check_against_measurements": "This method missed its check: for six elements, differences between mean shifts were 0.32 V off, where 0.25 was allowed and predicting no change gives 0.44. That supports a large change's direction, and not its size. The other quantities are unchecked. No measured shift was compared for Ge. No measured shift was compared for Pm.", "limits": "There is no silicon channel, gate metal or fixed charge, and the layer was put at the interface by hand. The potentials have no explicit long-range electrostatics. PET-MAD's energies favour large dipoles more than r²SCAN's do, so it probably exaggerates differences between layers. The slab's free faces can set its gap. The melt's height is fixed by an assumed volume for each oxide, which the added thickness mostly repeats.", "note": "This is one small glass. Its step scatters from glass to glass by 0.6 to 1.2 V, depending on the layer, so only the mean of many is a prediction. A state's shares are as our DFT code divides it among the atoms, and another division would give other shares.", "caution": "Some of these results are doubtful; see the notes after them.", "zero_of_the_shifts": "The blank only adds HfO₂ to HfO₂, which should shift nothing, yet its vacuum step lies 0.26 ± 0.05 V from that of the stack with no layer, for an unknown cause. So the zero of these shifts is unsure by about that much, and those from the blank were mostly more negative than the measured ones. This layer's mean shift is negative from the blank and positive from the stack with no layer, so the calculation doesn't show which way it moves a threshold.", "threshold_shift_of_all_cells_V": {"mean": -0.233, "standard_error": 0.072, "cells": 126, "mean_from_the_stack_with_no_layer": 0.036}, "r2SCAN": {"vacuum_step_hafnia_less_silica_eV": -1.357, "slab_gap_eV": 4.307, "highest_filled_state_shares": {"O": 0.95, "Si": 0.04, "Hf": 0.0, "Pm": 0.01, "Ge": 0.0}, "lowest_empty_state_shares": {"O": 0.6, "Si": 0.05, "Hf": 0.09, "Pm": 0.03, "Ge": 0.23}, "threshold_shift_V": -0.646, "largest_force_left_eV_per_angstrom": 0.12, "dopants": {"Ge": {"effective_coordination_number": 3.85, "oxygen_bond_angstrom": 1.763, "share_of_its_oxygens_on_Si": 0.21, "share_of_its_oxygens_on_Hf": 0.43}, "Pm": {"effective_coordination_number": 6.07, "oxygen_bond_angstrom": 2.424, "share_of_its_oxygens_on_Si": 0.29, "share_of_its_oxygens_on_Hf": 0.57}}, "Si_O_Si_bridges": 43, "oxygens_on_one_Si": 10, "O_O_bonds": 0}, "structure_from_the_learned_potentials": {"cell_angstrom": [10.5, 10.5, 30.0], "elements": "O O Si O Si Si Si O O O O Si O O O O O O O Si O Si O Si O Si Si O O Si O Si O O O O O Si O O Si O Si Si O O Si O O O O Si Si O O O Si O Si O O O O O O O O Si O Si Si O Hf O O Hf O Hf O O Hf O Hf O O O O O Hf Hf O O Hf O O O O Hf O O Hf O O O O O O O Hf Hf O O O O Hf O Hf O Hf Hf O O Hf Hf Hf O O Hf O O Hf O Hf O O O O Hf O Hf O O O O O Pm O O Ge Ge Ge Ge O Pm O O O Pm O O Pm O O O O O", "tags": "0111000110110110100101010110110110111100010001011111101100011000100111012211111112222121122112112121121111221221212222211222112122222111221121211111111111111111111111", "positions_angstrom": [[1.367, 3.552, 9.284], [8.658, 1.644, 20.537], [6.386, 3.987, 10.198], [7.963, 3.5, 10.44], [2.68, 0.043, 7.489], [1.785, 3.06, 7.788], [7.221, 2.867, 6.173], [2.814, 0.836, 11.553], [9.814, 9.562, 12.089], [1.906, 1.447, 7.721], [6.326, 8.932, 11.697], [4.773, 8.78, 12.276], [5.672, 4.278, 8.876], [8.464, 0.498, 14.074], [4.474, 7.494, 13.248], [3.459, 10.0, 8.835], [2.588, 1.366, 14.061], [0.466, 3.497, 6.863], [2.461, 7.602, 8.815], [1.792, 1.541, 12.61], [6.526, 1.433, 5.772], [8.764, 6.088, 10.644], [8.234, 2.994, 7.525], [6.66, 10.193, 10.697], [9.153, 5.465, 6.795], [6.796, 4.899, 12.659], [9.838, 10.416, 13.481], [6.089, 9.77, 7.006], [7.7, 0.8, 11.392], [4.2, 1.001, 13.942], [8.081, 5.749, 9.114], [10.346, 8.559, 10.957], [1.56, 3.017, 11.988], [5.876, 3.805, 6.386], [0.266, 1.183, 12.99], [9.004, 7.697, 10.555], [5.872, 5.005, 11.33], [2.22, 3.703, 10.662], [10.291, 7.312, 8.108], [7.688, 7.738, 7.584], [4.943, 3.433, 7.697], [0.11, 9.591, 14.644], [8.811, 6.591, 7.916], [9.366, 3.856, 6.643], [3.839, 0.305, 6.342], [3.824, 8.478, 10.99], [5.399, 0.698, 6.738], [3.639, 2.941, 10.402], [10.202, 5.388, 10.71], [7.463, 3.317, 12.903], [2.468, 6.304, 15.066], [0.88, 5.878, 11.764], [7.433, 2.368, 11.54], [5.242, 8.067, 8.796], [8.053, 5.809, 12.141], [5.862, 5.183, 13.911], [3.756, 8.474, 9.367], [8.5, 3.417, 5.254], [6.584, 8.789, 8.173], [5.165, 0.35, 10.607], [2.258, 5.264, 11.104], [1.533, 9.385, 7.193], [3.312, 3.668, 7.486], [7.314, 9.8, 9.222], [4.829, 1.345, 15.372], [0.505, 9.265, 9.586], [5.182, 1.82, 7.928], [1.35, 6.125, 16.288], [4.732, 1.999, 12.774], [4.311, 1.646, 11.204], [1.046, 8.33, 8.372], [0.915, 7.513, 11.616], [8.55, 9.649, 23.212], [5.052, 0.585, 24.739], [6.704, 4.196, 19.075], [1.609, 0.212, 19.367], [1.553, 9.369, 21.103], [5.033, 5.337, 19.372], [8.509, 9.409, 21.113], [7.576, 5.441, 15.911], [10.283, 3.035, 20.59], [10.297, 5.517, 22.931], [1.545, 4.398, 23.216], [3.3, 0.261, 22.928], [3.298, 5.509, 22.921], [1.615, 0.309, 17.282], [10.3, 0.266, 22.92], [3.08, 8.997, 15.305], [1.772, 5.284, 19.305], [6.8, 6.985, 24.313], [1.548, 0.583, 24.74], [10.398, 4.527, 19.17], [5.049, 0.064, 19.318], [1.545, 3.025, 24.69], [1.64, 4.159, 21.054], [6.713, 1.299, 18.875], [5.045, 3.027, 24.694], [1.336, 9.306, 16.125], [3.297, 2.983, 22.734], [6.276, 6.844, 18.375], [6.858, 2.799, 20.53], [8.547, 5.837, 24.746], [1.936, 4.97, 17.264], [4.838, 4.336, 16.602], [3.399, 6.573, 19.091], [1.598, 1.625, 20.819], [10.298, 8.24, 22.733], [6.799, 8.238, 22.729], [6.888, 7.934, 20.619], [10.299, 6.987, 24.318], [5.049, 5.836, 24.735], [8.639, 7.012, 20.11], [10.3, 2.99, 22.732], [8.538, 4.05, 21.126], [3.3, 6.982, 24.309], [3.299, 8.234, 22.725], [10.3, 1.733, 24.314], [6.801, 0.266, 22.922], [6.8, 1.731, 24.318], [3.39, 2.645, 20.661], [0.202, 1.91, 18.818], [8.55, 0.584, 24.74], [1.549, 9.648, 23.211], [3.299, 1.732, 24.318], [10.244, 8.173, 20.653], [5.042, 4.124, 21.073], [8.548, 8.279, 24.686], [3.284, 7.986, 20.587], [5.048, 8.277, 24.683], [8.551, 3.025, 24.688], [5.048, 4.394, 23.215], [6.8, 5.513, 22.924], [8.549, 4.4, 23.218], [5.117, 1.573, 20.825], [5.059, 9.332, 21.005], [5.134, 9.656, 17.368], [1.551, 8.277, 24.684], [5.05, 9.648, 23.212], [10.305, 9.581, 19.195], [8.459, 0.136, 19.26], [1.551, 5.836, 24.742], [1.319, 6.924, 20.43], [6.794, 2.987, 22.737], [6.914, 9.286, 19.137], [1.178, 7.561, 17.059], [7.073, 0.411, 15.89], [9.024, 0.582, 17.281], [0.693, 2.563, 15.97], [3.736, 7.485, 14.824], [10.019, 2.082, 17.184], [6.065, 8.182, 17.218], [5.894, 5.316, 15.677], [7.423, 8.68, 16.302], [3.063, 2.688, 16.806], [3.216, 9.398, 19.218], [4.563, 10.022, 13.326], [5.117, 7.037, 15.923], [9.727, 4.057, 14.563], [3.433, 1.399, 18.891], [8.775, 3.258, 16.86], [8.52, 5.388, 18.025], [0.479, 5.331, 13.206], [5.209, 6.786, 20.803], [3.41, 3.97, 19.098], [10.348, 5.681, 15.939], [5.932, 2.528, 10.823]]}, "structure_after_r2SCAN": {"cell_angstrom": [10.5, 10.5, 30.0], "elements": "O O Si O Si Si Si O O O O Si O O O O O O O Si O Si O Si O Si Si O O Si O Si O O O O O Si O O Si O Si Si O O Si O O O O Si Si O O O Si O Si O O O O O O O O Si O Si Si O Hf O O Hf O Hf O O Hf O Hf O O O O O Hf Hf O O Hf O O O O Hf O O Hf O O O O O O O Hf Hf O O O O Hf O Hf O Hf Hf O O Hf Hf Hf O O Hf O O Hf O Hf O O O O Hf O Hf O O O O O Pm O O Ge Ge Ge Ge O Pm O O O Pm O O Pm O O O O O", "tags": "0111000110110110100101010110110110111100010001011111101100011000100111012211111112222121122112112121121111221221212222211222112122222111221121211111111111111111111111", "positions_angstrom": [[1.367, 3.552, 9.284], [9.474, 1.263, 20.083], [6.576, 3.971, 10.081], [8.136, 3.431, 10.313], [2.68, 0.043, 7.489], [1.785, 3.06, 7.788], [7.221, 2.867, 6.173], [3.069, 0.826, 11.567], [9.955, 9.561, 12.116], [1.906, 1.447, 7.721], [6.462, 8.862, 11.626], [4.93, 8.683, 12.208], [5.672, 4.278, 8.876], [8.906, 0.563, 14.156], [4.793, 7.337, 13.1], [3.459, 10.0, 8.835], [3.056, 1.418, 14.057], [0.466, 3.497, 6.863], [2.461, 7.602, 8.815], [2.124, 1.519, 12.672], [6.526, 1.433, 5.772], [8.837, 6.115, 10.625], [8.234, 2.994, 7.525], [6.759, 10.162, 10.696], [9.153, 5.465, 6.795], [7.004, 4.798, 12.604], [10.183, 10.313, 13.543], [6.089, 9.77, 7.006], [7.821, 0.739, 11.387], [4.625, 0.912, 13.853], [8.081, 5.749, 9.114], [10.412, 8.551, 10.968], [1.748, 2.964, 12.021], [5.876, 3.805, 6.386], [0.666, 1.042, 13.085], [9.049, 7.724, 10.559], [6.073, 4.914, 11.282], [2.308, 3.659, 10.641], [10.291, 7.312, 8.108], [7.688, 7.738, 7.584], [4.943, 3.433, 7.697], [0.482, 9.351, 14.575], [8.811, 6.591, 7.916], [9.366, 3.856, 6.643], [3.839, 0.305, 6.342], [3.878, 8.467, 10.985], [5.399, 0.698, 6.738], [3.738, 2.913, 10.363], [10.278, 5.421, 10.59], [7.726, 3.24, 12.78], [2.966, 5.919, 14.816], [0.949, 5.852, 11.681], [7.585, 2.312, 11.419], [5.242, 8.067, 8.796], [8.187, 5.797, 12.111], [6.044, 4.952, 13.865], [3.756, 8.474, 9.367], [8.5, 3.417, 5.254], [6.584, 8.789, 8.173], [5.282, 0.306, 10.535], [2.331, 5.226, 11.046], [1.533, 9.385, 7.193], [3.312, 3.668, 7.486], [7.314, 9.8, 9.222], [5.323, 1.218, 15.265], [0.505, 9.265, 9.586], [5.182, 1.82, 7.928], [1.89, 5.676, 16.048], [5.122, 1.9, 12.667], [4.514, 1.638, 11.127], [1.046, 8.33, 8.372], [0.991, 7.488, 11.569], [9.369, 9.23, 22.824], [5.871, 0.166, 24.351], [7.563, 3.858, 18.731], [2.421, -0.148, 19.045], [2.312, 8.995, 20.717], [5.785, 4.883, 18.801], [9.366, 9.008, 20.712], [8.195, 5.046, 15.483], [11.076, 2.693, 20.205], [11.116, 5.098, 22.542], [2.364, 3.979, 22.828], [4.119, -0.158, 22.539], [4.117, 5.09, 22.533], [2.348, 0.023, 16.951], [11.119, -0.153, 22.531], [3.31, 8.605, 15.234], [2.52, 4.913, 18.941], [7.619, 6.566, 23.924], [2.367, 0.164, 24.352], [11.102, 4.25, 18.845], [5.811, -0.322, 19.005], [2.364, 2.606, 24.302], [2.426, 3.775, 20.676], [7.507, 0.894, 18.441], [5.864, 2.608, 24.306], [1.598, 8.936, 16.122], [4.116, 2.564, 22.346], [7.111, 6.485, 17.82], [7.663, 2.443, 20.143], [9.366, 5.418, 24.358], [2.601, 4.504, 16.919], [5.586, 4.252, 16.713], [4.155, 6.17, 18.69], [2.383, 1.245, 20.481], [11.117, 7.821, 22.345], [7.618, 7.819, 22.341], [7.688, 7.505, 20.242], [11.118, 6.568, 23.93], [5.868, 5.416, 24.347], [9.443, 6.639, 19.648], [11.119, 2.571, 22.344], [9.326, 3.646, 20.769], [4.119, 6.563, 23.92], [4.118, 7.816, 22.337], [11.119, 1.314, 23.926], [7.62, -0.153, 22.534], [7.619, 1.312, 23.929], [4.188, 2.273, 20.286], [1.076, 1.671, 18.419], [9.369, 0.165, 24.352], [2.368, 9.23, 22.823], [4.118, 1.313, 23.93], [11.074, 7.761, 20.246], [5.827, 3.726, 20.634], [9.367, 7.86, 24.297], [4.118, 7.547, 20.201], [5.867, 7.858, 24.295], [9.37, 2.606, 24.299], [5.867, 3.975, 22.827], [7.619, 5.094, 22.536], [9.368, 3.982, 22.829], [5.937, 1.188, 20.44], [5.871, 8.92, 20.66], [5.868, 9.427, 17.038], [2.37, 7.858, 24.296], [5.869, 9.229, 22.823], [11.136, 9.151, 18.708], [9.24, -0.305, 18.908], [2.37, 5.417, 24.353], [2.158, 6.532, 20.137], [7.613, 2.568, 22.348], [7.659, 8.884, 18.784], [1.691, 7.053, 16.929], [7.579, 0.393, 15.953], [9.82, 0.191, 16.984], [1.214, 2.338, 15.645], [4.149, 7.206, 14.701], [10.647, 1.773, 16.887], [6.827, 7.957, 16.827], [6.48, 5.158, 15.559], [8.11, 8.627, 15.921], [3.443, 2.219, 16.555], [4.012, 9.001, 18.884], [4.751, 9.898, 13.289], [5.684, 6.878, 15.676], [10.055, 3.734, 14.371], [4.188, 1.0, 18.566], [9.286, 2.84, 16.632], [9.246, 5.037, 17.653], [0.536, 5.252, 13.087], [6.031, 6.395, 20.28], [4.108, 3.556, 18.716], [10.874, 5.202, 15.812], [6.099, 2.484, 10.652]]}, "notes_on_the_results": {"known_limit": "Where our DFT code holds a lanthanide's 4f shell in the core, it uses pslibrary's PAW files with an added f projector. That projector was set by agreement with VASP, so a repeat in VASP isn't wholly independent. "}, "run_times": ["melt and quench of 2 cells with the learned potential PET-MAD, 64 runs (166 atoms): 2,229 to 7,440 s each on 4 vCPUs (AMD EPYC, Intel Xeon).", "r²SCAN relaxation in our DFT code, 127 runs (166 atoms): 146 to 2,264 s each on 16 vCPUs (AMD EPYC, Intel Xeon).", "HSE06 single point in our DFT code, 4 runs (166 atoms): 524 to 1,050 s each on 16 vCPUs (AMD EPYC, Intel Xeon)."]}